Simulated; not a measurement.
{"formula": "C12H11ClFeO", "space_group": "P2_1", "property": "spin–orbit splittings at the band edges", "method": {"name": "r²SCAN with spin–orbit coupling", "program": "dft", "known_error": "In our tests on 11 semiconductors with no atom heavier than tellurium, r²SCAN's split-off energies were typically 5% under the measured ones (in Carrier and Wei, arXiv:cond-mat/0403409), while its gaps are usually too narrow, and its spin splittings have had only one test against measurement (Sakano et al., arXiv:1205.3005)."}, "notes": ["The bands, and so the gap, were made self-consistent with spin–orbit coupling, with no atom moved.", "Coordinates of k are in the reciprocal axes of the conventional cell.", "The remaining notes are on the crystal's structure and ground state.", "In a crystal of molecules, the gap in r²SCAN+rVV10 was typically 35 to 45% narrower than by G₀W₀ in our tests."], "values": {"r²SCAN_gap_without_the_coupling_eV": 2.44, "r²SCAN_gap_with_the_coupling_eV": 2.43, "valence_top_at": "near k = (0.17, 0, −0.17)", "conduction_bottom_at": "Γ", "valence_spin_splitting_meV": 8, "valence_spin_splitting_coefficient_α_eV_Å": 0.06, "conduction_spin_splitting_meV": 0, "conduction_spin_splitting_coefficient_α_eV_Å": "under 0.05"}, "structure": {"cell": {"a": 7.292, "b": 9.513, "c": 7.429, "beta": 99.42}, "sites": [["Fe", "2a", 0.2006, 0.0004, 0.1635], ["H", "2a", 0.0484, 0.2133, 0.3554], ["H", "2a", 0.1039, 0.3325, 0.9612], ["H", "2a", 0.1273, 0.7585, 0.3488], ["H", "2a", 0.1529, 0.6132, 0.9546], ["H", "2a", 0.2202, 0.9925, 0.5422], ["H", "2a", 0.1866, 0.1217, 0.8173], ["H", "2a", 0.2417, 0.3863, 0.5853], ["H", "2a", 0.2537, 0.8447, 0.8529], ["H", "2a", 0.3794, 0.2528, 0.1145], ["H", "2a", 0.4506, 0.3644, 0.4945], ["H", "2a", 0.4783, 0.8004, 0.1728], ["C", "2a", 0.0353, 0.104, 0.3158], ["C", "2a", 0.0471, 0.402, 0.8512], ["C", "2a", 0.0714, 0.5511, 0.8488], ["C", "2a", 0.0741, 0.8624, 0.3121], ["C", "2a", 0.1247, 0.9874, 0.4147], ["C", "2a", 0.2786, 0.0726, 0.9283], ["C", "2a", 0.3126, 0.9251, 0.948], ["C", "2a", 0.3406, 0.4386, 0.5119], ["C", "2a", 0.3779, 0.1419, 0.084], ["C", "2a", 0.4179, 0.5666, 0.6191], ["C", "2a", 0.4323, 0.9017, 0.1168], ["C", "2a", 0.4761, 0.0367, 0.2008], ["O", "2a", 0.3917, 0.6863, 0.5608], ["Cl", "2a", 0.2201, 0.4824, 0.2912]], "relaxed_in": "r²SCAN+rVV10", "starting_structure": "a measured one from the Crystallography Open Database"}, "ground_state": {"method": "r²SCAN+rVV10", "program": "dft", "energy_above_hull_meV_per_atom": 239, "magnetic_order": "none"}, "notes_on_the_results": {"notes": ["Without the coupling, the valence edge at the zone-boundary point k = (0.5, 0, 0) has three levels within 56 meV. With it, the second pair of levels there lies 24 meV lower than the first, and the third 110 meV lower. The closest fit to one threefold level has a split-off energy of 90 meV. That doesn't count as a value, since without the coupling another level lies only 81 meV beyond them, and may be among those pairs.", "Without the coupling, the conduction edge isn't a threefold level that lies clear of the other bands, so it gets no split-off energy.", "Spins at the valence edge: the band's two branches lie 8.4 meV apart. The edge lies 0.187 Å⁻¹ from Γ, where time reversal makes them meet, and 7.9 meV higher than the band there. Near Γ they part by 2αk, with a linear coefficient α of 0.06 eV Å roughly along [1 0 −1] and next to nothing across it. The spins keep mostly to one axis, along [3 0 −1]. Their component along it makes up 100% of their squared length, with each direction of k weighted by its splitting squared. Rashba's pattern makes up 6% of the spins' squared length, with the same weights.", "Spins at the conduction edge: the band's two branches lie within 1 meV of each other. Near Γ they have no splitting that is linear in k, or one with a coefficient under 0.05 eV Å. The fit gives about 0.030, which is too small to be resolved here."]}, "run_times": {"this_property": ["r²SCAN single point, 2 runs (52 atoms): 7 s (20 k-points) and 19 s (90 k-points) on 16 vCPUs (AMD EPYC).", "r²SCAN single point with band energies, 2 runs (52 atoms, 20 k-points): 21 s (bands at 65 k-points) and 24 s (bands at 54 k-points) on 16 vCPUs (AMD EPYC).", "r²SCAN+SOC single point with band energies (52 atoms, 20 k-points, with a search for the band edges over many further k-points): 2.2 min on 16 vCPUs (Intel Xeon).", "Together these used 54 vCPU-minutes."]}}